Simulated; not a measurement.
{"formula": "SrLaMg4Pt2", "space_group": "Amm2", "property": "orbital make-up of the electronic states", "method": {"name": "r²SCAN, with Löwdin's projections of the states", "program": "our DFT code", "known_error": "In our tests on 61 crystals, our DFT code and VASP agreed within 0.05 eV on a centre and 1 point on a share nine times in ten, but another choice of orbitals often changes a share by 10 to 60% of itself, and typically moves a centre by 0.1 eV, or by 0.3 for an early metal's d and 0.7 for a metal's p."}, "notes": ["Our DFT code projects the states on free atoms' orbitals, made orthogonal by Löwdin's method, and our own script averages over energy, so counts and shares are approximate.", "A shell's centre is the mean energy of the middle 80% of its filled states, over all its element's atoms, and its marks are the means around their 10% and 90% points. Its count includes its share of the bonds, so a formally empty shell has one too.", "Energies are from the Fermi level, and states are counted down to −12 eV, or −17 for La 5d. A shell may have gaps between its marks, so its centre is a mean and needn't be a level. Weight in a distant band can pull a mark far out, and the centre too.", "Densities of states are of both spins, and are converged to about 5%, except beside narrow peaks and in dips. Those at the Fermi level are averaged over about 0.1 eV, so beside a steep edge they take in its tail.", "The empty d shell of Sr is projected on for the shares, and not for the counts.", "The d shells of Sr and La are wide enough to take in part of the neighbours' states, so their weight in the filled states and at the Fermi level can be too high.", "The f shell of La is empty in the free atom, so its count is mixed in from other states, and its weight in the filled states and at the Fermi level depends much on the projection.", "These states are calculated without spin–orbit coupling, which would split Pt 5d."], "caution": "Some of these results are doubtful; see the notes after them.", "values": {"filled_shells": {"La 5d": {"electrons_per_atom": 2.6, "centre_eV": -1.93, "lower_mark_eV": -4.3, "upper_mark_eV": -0.2}, "La 4f": {"electrons_per_atom": 0.2, "centre_eV": -1.68, "lower_mark_eV": -3.7, "upper_mark_eV": -0.1}, "Pt 5d": {"electrons_per_atom": 9.4, "centre_eV": -3.3, "lower_mark_eV": -3.9, "upper_mark_eV": -2.5}}, "states_at_the_fermi_level_per_eV_per_atom": 0.58, "mean_states_per_eV_per_atom_in_ranges_from_the_fermi_level": {"−1.5 to 0 eV": 0.43, "−0.3 to 0 eV": 0.57, "0 to 0.3 eV": 0.52, "0 to 1.5 eV": 0.55}, "shares_at_the_fermi_level_percent": {"La 5d": 26, "Sr 4d": 16, "Pt 5d": 7, "La 4f": 3, "the rest": 48}, "states_at_the_fermi_level_per_eV_per_atom_of_its_element": {"Sr 4d": 0.75, "La 5d": 1.19, "La 4f": 0.16, "Pt 5d": 0.16}}, "structure": {"cell": {"a": 8.274, "b": 4.293, "c": 10.79}, "sites": [["Sr", "2a", 0, 0, 0], ["La", "2b", 0.5, 0, 0.1159], ["Mg", "4c", 0.191, 0, 0.7184], ["Mg", "4c", 0.3064, 0, 0.3962], ["Pt", "2a", 0, 0, 0.2827], ["Pt", "2b", 0.5, 0, 0.8281]], "relaxed_in": "r²SCAN", "starting_structure": "a calculated one from the Open Quantum Materials Database"}, "ground_state": {"method": "r²SCAN", "program": "our DFT code", "energy_above_hull_meV_per_atom": 11, "magnetic_order": "none"}, "notes_on_the_results": {"notes": ["Within 1.5 eV of the Fermi level the density of states, per eV and atom and averaged over about 0.1 eV, is highest (0.71) at +0.90 eV. It stays above half of that from −1.13 to +1.43 eV. Within 1.5 eV of the Fermi level it is lowest (0.22) at the lower end of that range.", "The rest of the states lies in shells that aren't named, such as most elements' outer s, or in no orbital, as between the atoms. At the Fermi level it is so large that the named shells are a poor description. Most metals' empty p shells aren't projected on, so their neighbours' counts and shares take in part of that weight."]}, "run_times": {"this_property": ["Our DFT code, r²SCAN single point with density of states, 2 runs (8 atoms, 405 k-points, 2,312-point k-mesh for the density of states): 45 to 59 s each on 16 vCPUs (AMD EPYC).", "Of these, the runs added for the analysis of the shells (methods run: r²SCAN) used 12 vCPU-minutes.", "Of these, the runs added for the analysis of the Fermi level (methods run: r²SCAN) used 16 vCPU-minutes.", "A calculation may also rest on runs that weren't added for it."]}}